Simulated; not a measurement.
{"formula": "SrIrGe3", "space_group": "I4mm", "property": "Bader charges", "method": {"name": "r²SCAN, with Bader's analysis of the density", "program": "our DFT code", "known_error": "In our tests on over 100 crystals, our DFT code's and VASP's mean charges of an element differed by 0.01 e in the median, and by about 0.3 e at most, in perchlorates, where our DFT code's match a calculation with all the electrons."}, "notes": ["Sites are numbered by element in the order of the structure's list, and are given only where an element's atoms differ by 0.05 e or more.", "A Bader charge is not an oxidation state: in a salt it's usually smaller, and in an alloy it also counts how the atoms share the space.", "Our own script averages the atoms' charges, and gives any maximum of the density on a bond between two like atoms of a non-metal or metalloid to those atoms.", "Electrons between the atoms, as in an electride, count as an atom's unless the density has a maximum there.", "The values leave out spin–orbit coupling."], "structure": {"cell": {"a": 4.48, "c": 10.095}, "sites": [["Sr", "2a", 0, 0, 0], ["Ir", "2a", 0, 0, 0.3499], ["Ge", "2a", 0, 0, 0.5879], ["Ge", "4b", 0, 0.5, 0.2462]], "relaxed_in": "r²SCAN", "starting_structure": "a calculated one from the Materials Project"}, "values": {"mean_charges_e": {"Sr": 1.4, "Ir": -1.2, "Ge": -0.07}, "charges_of_unlike_sites_e": {"Ge1": -0.25, "Ge2": 0.02}, "mean_basin_volumes_Å3": {"Sr": 18.0, "Ir": 24.5, "Ge": 19.6}}, "ground_state": {"method": "r²SCAN", "program": "our DFT code", "energy_above_hull_meV_per_atom": 0, "magnetic_order": "none"}, "run_times": {"this_property": ["Our DFT code, r²SCAN single point with Bader charges (5 atoms, 864 k-points): 21 s on 4 vCPUs (Intel Xeon)."]}}